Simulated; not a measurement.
{"formula": "Na2CeScSe4", "space_group": "P2/m", "property": "band gap", "method": {"name": "HSE06, without phonons or spin–orbit coupling", "program": "dft", "known_error": "We have no test on such magnets, and in our tests on 44 magnetic insulators of 3d metals HSE06 missed the measured gap by 0.7 eV on average."}, "notes": ["The least direct gap is taken within one spin.", "Coordinates of k are in the reciprocal axes of the conventional cell.", "The remaining notes are on the crystal's structure and ground state.", "r²SCAN leaves the 4f electron of trivalent Ce at the Fermi level, which can make an insulator a metal. A partly filled 4f shell has several states in r²SCAN, and a calculation can end in one that is up to 0.1 eV per atom above the lowest.", "r²SCAN+rVV10 can choose the wrong magnetic order, or give one to a crystal that really has none."], "caution": "The crystal's structure or ground state is in some doubt; see the notes after the results.", "values": {"band_gap_eV": 2.41, "gap_type": "between opposite spins", "valence_top_at": "Γ", "conduction_bottom_at": "zone-boundary point k = (0.5, 0.5, −0.5)", "least_direct_gap_eV": 2.45, "least_direct_gap_at": "Γ"}, "structure": {"cell": {"a": 7.131, "b": 4.107, "c": 7.246, "beta": 109.02}, "sites": [["Na", "1a", 0, 0, 0], ["Na", "1e", 0.5, 0.5, 0], ["Ce", "1f", 0, 0.5, 0.5], ["Sc", "1g", 0.5, 0, 0.5], ["Se", "2m", 0.2654, 0, 0.7349], ["Se", "2n", 0.2759, 0.5, 0.2748]], "relaxed_in": "r²SCAN+rVV10", "starting_structure": "a calculated one from the Alexandria database"}, "ground_state": {"method": "r²SCAN+rVV10", "program": "dft", "energy_above_hull_meV_per_atom": 31, "band_gap_eV": 0.41, "magnetic_order": "ferromagnetic", "kind_of_order_is_decided_in_this_method": false}, "notes_on_the_results": {"notes": ["The valence top is in the minority spin, and the conduction bottom in the other.", "The remaining notes are on the crystal's structure and ground state.", "The magnetic order is undecided, since the lowest states are too close to rank with confidence.", "The gap depends on the order: in r²SCAN+rVV10 and on the same k-points, another state, with opposed spins and no net moment, has a gap that is 0.07 eV wider."]}, "run_times": {"this_property": ["HSE06 single point with band energies (8 atoms, 45 k-points, bands at 8 k-points, spin-polarised): 4.5 min on 16 vCPUs (Intel Xeon)."]}}